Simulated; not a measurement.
{"formula": "Mg2Ag2Al", "space_group": "Immm", "property": "relaxed structure and formation energy", "method": {"name": "r²SCAN", "program": "dft", "known_error": "On alloys and other crystals with few anions or none in our tests, it missed measured formation enthalpies by 0.05 eV per atom and volumes by 1.5% on average. Its competing phases and elements may have used any of our builds. Put on one zero, their energies agreed within 0.13 meV per atom in nine of ten, but about one magnetic run in fifty ended in another state."}, "notes": ["A learned potential took the relaxation's first steps, and DFT finished it. No distortion of lower symmetry was looked for, except any that an order of spins or orbitals brings, so the crystal may be unstable against one.", "The hull is built from a list of measured and predicted phases of these elements, in the same method. Most of those were relaxed by a learned potential and then loosely by DFT, which in a few left the potential's cell as it was.", "In our tests the cohesive energies of 22 transition metals missed by 0.4 eV per atom on average, and a compound carries its elements' errors in proportion.", "The states at the Fermi level are averaged over about 0.1 eV.", "The formation energy is relative to hcp Mg, fcc Ag and fcc Al.", "Our list of phases has no other structure of this formula, so none was compared."], "values": {"formation_energy_eV_per_atom": -0.112, "energy_above_hull_meV_per_atom": 64, "cohesive_energy_eV_per_atom": 2.66, "band_gap_eV": 0.0, "states_at_fermi_level_per_eV_per_atom": 0.28, "unenhanced_sommerfeld_coefficient_mJ_per_K2_per_mol_of_atoms": 0.65, "density_g_per_cm3": 5.06, "volume_Å3_per_atom": 19.11, "magnetic_order": "none", "dimensions_of_bonding": 3, "is_polar": false, "nearest_neighbours_Å": {"Ag–Al": 2.6, "Mg–Ag": 2.84}, "neighbours": {"Mg": "6 Ag (2 at 2.84 and 4 at 2.97 Å), 1 Mg at 3.00 Å and 4 Al (2 at 3.15 and 2 at 3.29 Å)", "Ag": "2 Al at 2.60 Å, 2 Ag at 2.69 and 2.85 Å and 6 Mg (2 at 2.84 and 4 at 2.97 Å)", "Al": "4 Ag at 2.60 Å and 8 Mg (4 at 3.15 and 4 at 3.29 Å) [distorted icosahedron]"}, "lowest_mixture_of_other_formulas": [{"formula": "MgAgAl", "space_group": "Cmcm", "share_of_atoms": 0.6, "formation_energy_eV_per_atom": -0.153, "structure_is_from": "our own calculations"}, {"formula": "MgAg", "space_group": "Pm-3m", "share_of_atoms": 0.4, "formation_energy_eV_per_atom": -0.211, "structure_is_from": "the Materials Project"}], "energy_above_that_mixture_meV_per_atom": 64}, "structure": {"cell": {"a": 4.36, "b": 5.538, "c": 7.914}, "sites": [["Mg", "4i", 0, 0, 0.3107], ["Ag", "4g", 0, 0.2569, 0], ["Al", "2b", 0, 0.5, 0.5]], "relaxed_in": "r²SCAN", "before_relaxation": {"source": "a calculated one from the Alexandria database", "space_group": "C2/m", "cell": {"a": 9.649, "b": 4.363, "c": 5.642, "beta": 124.39}, "sites": [["Mg", "4i", 0.1899, 0, 0.6854], ["Ag", "4i", 0.4958, 0, 0.2535], ["Al", "2a", 0, 0, 0]]}}, "notes_on_the_results": {"notes": ["The crystal's relaxation began in space group C2/m with 5 atoms in the primitive cell, and ended within 0.03 Å of the higher symmetry of space group Immm.", "No lower state came from starting with parallel spins."]}, "run_times": {"relaxation_and_ground_state": ["The learned potential PET-MAD, first guess at the structure, which DFT may not use (5 atoms): 11 s on 4 vCPUs (AMD EPYC).", "r²SCAN single point, 4 runs (5 atoms): from 9 s (96 k-points, spin-polarised) to 18 s (384 k-points, spin-polarised, light settings) on 4 vCPUs (Intel Xeon), summing to 52 s.", "r²SCAN relaxation, 2 runs (5 atoms): 11 s (400 k-points, 7 steps) and 19 s (972 k-points, 6 steps) on 16 vCPUs (Intel Xeon).", "r²SCAN single point with band energies (5 atoms, 480 k-points, bands at 614 k-points): 9 s on 16 vCPUs (Intel Xeon).", "Together these used 15 vCPU-minutes."]}}